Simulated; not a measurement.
{"property": "binding energies and charge levels of a defect pair", "host": "bulk 2H-WS₂", "formula": "WS2", "space_group": "P6_3/mmc", "defect": "a vacancy of W next to an interstitial H", "symbol": "v_W–H_i", "method": "The defects' values and the gaps are calculated by DFT, and not measured. The main ones are the hybrid HSE06's, with r²SCAN's beside them where those were obtained. The program is the DFT code, a plane-wave PAW code, at 420 eV, with one mean-value k-point in each supercell. In every functional the cell is held at the measured lattice, and the host's sites and the distances between them are r²SCAN's. At each charge r²SCAN relaxed many starts in the small cell (sites, bonds made or broken, spins and random moves), and the best of those in the main cell. HSE06 then relaxed the best few at the charges that might be stable, with further starts where a carrier might settle on one atom. Charged cells have Kumagai and Oba's correction (Phys. Rev. B 89, 195205), by our own code, with the static permittivity. Band edges are the perfect crystal's in the same functional, a hybrid's from a coarse mesh plus r²SCAN's change to a fine one, and they aren't shifted to the measured gap. As a check of the size, r²SCAN's lowest structures were relaxed again in the large cell. There is no spin–orbit coupling, dispersion term or vibrational energy. Each run's spin is collinear and fixed. Open shells with no net spin were tried only on dangling bonds in a covalent crystal, or where some moments had turned over by themselves. Holes on separate anions were mostly tried only with parallel spins, so their net spin is undecided.", "known_error": "Against 60 measured levels of pairs, most of them in Si and none a deep one in an oxide, this method's HSE06 missed by 0.09 eV on average and by at most 0.42, so close levels or spins may be in the wrong order, and 14 of the 60 came out metastable or at or beyond a band's edge. Against 18 measured binding energies HSE06 missed by 0.21 eV on average and by at most 0.74, nearly always binding too strongly. Other functionals' values weren't checked against measurements. Levels in wide-gap oxides and nitrides are probably less sure, since they move with the share of exact exchange. The large cell moved about 95% of r²SCAN's levels and bindings by 0.09 eV or less, though it tends to move a layered host's further. Searching 61 defects again, with three times the random moves, found a lower state in HSE06 for 5 of them, by 0.2 to 0.5 eV, and at 7 of 183 stable charges.", "definitions": "The two parts are nearest neighbours of their kinds of site, and an interstitial lies beside its partner or on an atom beside it. A binding energy is the separate parts' energy less the pair's, so it's positive where they attract. At a fixed charge the parts share it in the cheapest way that their counted states allow, which may leave a hole (h⁺) or an electron (e⁻) to the crystal. At a given Fermi level each has its own stable charge, and electrons come and go at that level. A neutral defect is the lowest of its neutral state and its charged ones with their carriers given to the crystal, at the band's edge or self-trapped. Each charge has the lowest sites, shape and spin that were found for it, so a level may join states on unlike sites. Levels are thermodynamic. Stable charges, structures and unlabelled values are HSE06's. A level at or just beyond an edge is of a localised state, and may lie inside the real gap, above all where HSE06's is too narrow. Another functional's values are for the same charges, from its own valence band, and may lie outside its own gap. They're left out where no such state was obtained in it, or its lowest isn't counted. A state isn't counted if a carrier has over 30% of its weight spread on the far half of the atoms, so shallow, hydrogen-like levels are missing, and such a donor or acceptor shows as charged across the gap. Nor is one in which the host breaks down at an extreme charge, by joining its anions with more holes than the parts bring or by further atoms leaving their sites, though most that have a milder charge's shape do count, as do most pairs with v_O at +2. Such states weren't searched in full. A state's energy is its cell's less the perfect cell's, with its electrons exchanged at the valence band's top and no reservoir for its atoms. Its nearest atoms are in Å from its middle. An atom's moment is the spin in its share of the cell, which can be a neighbour's dangling bond's. A small v is a vacancy.", "notes_with_values_in_HSE06_unless_they_name_another_method": ["Some of these results are doubtful; see the notes after them."], "band_gap_eV": {"HSE06": 1.51, "r2SCAN": 1.09}, "binding_energies": {"at_fixed_charge": [{"reaction": "v_W(-1) + H_i(+1) → v_W–H_i(0)", "binding_eV": {"HSE06": 1.77, "r2SCAN": 1.63, "r2SCAN_in_the_large_cell": 1.59}}, {"reaction": "v_W(-2) + H_i(+1) → v_W–H_i(-1)", "binding_eV": {"HSE06": 2.24, "r2SCAN": 2.09, "r2SCAN_in_the_large_cell": 2.01}}, {"reaction": "v_W(-2) + H_i(0) → v_W–H_i(-2)", "binding_eV": {"HSE06": 2.39, "r2SCAN": 2.22, "r2SCAN_in_the_large_cell": 2.19}}], "by_fermi_level_in_HSE06": [{"fermi_level": "the valence band's top", "reaction": "v_W(0) + H_i(+1) + e⁻ → v_W–H_i(0)", "binding_eV": {"HSE06": 1.52}}, {"fermi_level": "mid-gap", "reaction": "v_W(-1) + H_i(+1) + e⁻ → v_W–H_i(-1)", "binding_eV": {"HSE06": 2.18}}, {"fermi_level": "the conduction band's bottom", "reaction": "v_W(-3) + H_i(-1) → v_W–H_i(-2) + 2 e⁻", "binding_eV": {"HSE06": 1.99}}], "between_neutral_defects_in_HSE06": {"binding_eV": {"HSE06": 2.54}, "with_their_carriers_in_the_crystal": []}}, "stable_charges_in_HSE06": [0, -1, -2], "charge_transition_levels": [{"transition": "(0/-1)", "above_valence_band_eV": {"HSE06": 0.34, "r2SCAN": 0.16, "r2SCAN_in_the_large_cell": 0.15}, "below_conduction_band_in_HSE06_eV": 1.17}, {"transition": "(-1/-2)", "above_valence_band_eV": {"HSE06": 0.88, "r2SCAN": 0.68, "r2SCAN_in_the_large_cell": 0.65}, "below_conduction_band_in_HSE06_eV": 0.63}], "levels_at_or_just_beyond_an_edge_in_HSE06": [{"transition": "(-2/-3)", "above_valence_band_eV": {"HSE06": 1.5, "r2SCAN": 1.22, "r2SCAN_in_the_large_cell": 1.16}, "below_conduction_band_in_HSE06_eV": 0.01}], "parts_alone": {"v_W": {"stable_charges_in_HSE06": [0, -1, -2, -3], "charge_transition_levels": [{"transition": "(0/-1)", "above_valence_band_eV": {"HSE06": 0.25, "r2SCAN": 0.1, "r2SCAN_in_the_large_cell": 0.11}, "below_conduction_band_in_HSE06_eV": 1.26}, {"transition": "(-1/-2)", "above_valence_band_eV": {"HSE06": 0.81, "r2SCAN": 0.62, "r2SCAN_in_the_large_cell": 0.57}, "below_conduction_band_in_HSE06_eV": 0.7}, {"transition": "(-2/-3)", "above_valence_band_eV": {"HSE06": 1.44, "r2SCAN": 1.19, "r2SCAN_in_the_large_cell": 1.1}, "below_conduction_band_in_HSE06_eV": 0.07}]}, "H_i": {"stable_charges_in_HSE06": [1, 0, -1], "charge_transition_levels": [{"transition": "(+1/0)", "above_valence_band_eV": {"HSE06": 1.02, "r2SCAN": 0.81, "r2SCAN_in_the_large_cell": 0.83}, "below_conduction_band_in_HSE06_eV": 0.49}, {"transition": "(0/-1)", "above_valence_band_eV": {"HSE06": 1.18, "r2SCAN": 0.89, "r2SCAN_in_the_large_cell": 0.88}, "below_conduction_band_in_HSE06_eV": 0.33}]}}, "states": [{"method": "HSE06", "charge": 1, "stable_for_fermi_levels_eV": null, "net_spin_μB": 0, "structure": "One H lies between the sites, with 1 S at 1.35 Å. A 6-fold site of W is empty, 3.83 Å from the H.", "energy_eV": {"HSE06": 10377.008}, "of_which_Kumagai_Oba_correction_eV": -0.084}, {"method": "HSE06", "charge": 0, "stable_for_fermi_levels_eV": [0.0, 0.34], "net_spin_μB": 1, "structure": "One H lies between the sites, with 1 S at 1.35 Å. A 6-fold site of W is empty, 3.79 Å from the H. Its largest moments, in μB, are 0.33 on W, 0.18 on W and 0.17 on W.", "energy_eV": {"HSE06": 10376.796}, "of_which_Kumagai_Oba_correction_eV": 0, "nearest_atoms": ["H 0.00 -1.36 1.31", "S 0.01 -0.48 0.29", "S -0.02 -0.28 -2.60", "S -1.65 2.29 0.18", "S 1.64 2.30 0.19", "S 1.66 2.32 -2.89", "S -1.69 2.36 -2.92", "S 1.58 -1.37 3.32", "S -1.59 -1.37 3.32", "S 1.58 -3.22 0.25", "S -1.59 -3.22 0.25", "W 1.59 -1.40 -1.29", "W -1.56 -1.42 -1.31", "W 1.67 4.06 -1.36", "W -1.66 4.08 -1.38", "W -3.20 1.43 -1.31", "W 3.19 1.39 -1.31"], "next_state_found": {"method": "HSE06", "higher_by_eV": {"HSE06": 0.28}, "net_spin_μB": 3, "structure": "One H lies between the sites, with 1 S at 1.35 Å. A 6-fold site of W is empty, 3.80 Å from the H. Its largest moments, in μB, are 0.47 on S, 0.41 on S, 0.34 on W, 0.29 on W, 0.25 on S and 0.24 on W."}}, {"method": "HSE06", "charge": -1, "stable_for_fermi_levels_eV": [0.34, 0.88], "net_spin_μB": 2, "structure": "One H lies between the sites, with 1 S at 1.35 Å. A 6-fold site of W is empty, 3.72 Å from the H. Its largest moments, in μB, are 0.29 on W, 0.29 on W, 0.28 on W, 0.27 on W, 0.23 on S and 0.10 on W.", "energy_eV": {"HSE06": 10377.136}, "of_which_Kumagai_Oba_correction_eV": 0.351, "nearest_atoms": ["H 0.00 -1.34 -1.29", "S 0.00 -0.46 -0.27", "S 0.00 -0.38 2.67", "S -1.65 2.27 -0.23", "S 1.66 2.27 -0.22", "S -1.66 2.29 2.85", "S 1.67 2.29 2.86", "S 1.58 -1.39 -3.34", "S -1.58 -1.39 -3.34", "S 1.58 -3.23 -0.27", "S -1.58 -3.23 -0.27", "W -1.58 -1.42 1.29", "W 1.59 -1.43 1.29", "W -1.65 4.04 1.31", "W 1.67 4.04 1.31", "W -3.19 1.39 1.30", "W 3.20 1.38 1.30"], "next_state_found": {"method": "HSE06", "higher_by_eV": {"HSE06": 0.0}, "net_spin_μB": 0, "structure": "One H lies between the sites, with 1 S at 1.36 Å. A 6-fold site of W is empty, 1.53 Å from the H. Its largest moments, in μB, are 0.27 on W, -0.27 on W, 0.24 on W and -0.24 on W."}}, {"method": "HSE06", "charge": -2, "stable_for_fermi_levels_eV": [0.88, 1.5], "net_spin_μB": 1, "structure": "One H lies between the sites, with 1 S at 1.35 Å. A 6-fold site of W is empty, 3.70 Å from the H. Its largest moments, in μB, are 0.28 on S, 0.28 on W, 0.20 on W and 0.10 on W.", "energy_eV": {"HSE06": 10378.013}, "of_which_Kumagai_Oba_correction_eV": 0.97, "nearest_atoms": ["H 0.00 -1.33 -1.28", "S 0.01 -0.44 -0.26", "S 0.00 -0.35 2.63", "S -1.66 2.28 -0.23", "S 1.66 2.27 -0.23", "S 1.67 2.28 2.83", "S -1.67 2.30 2.85", "S 1.58 -1.40 -3.34", "S -1.58 -1.40 -3.35", "S 1.58 -3.22 -0.27", "S -1.58 -3.22 -0.27", "W -1.58 -1.41 1.29", "W 1.60 -1.40 1.28", "W 1.70 4.02 1.30", "W -1.69 4.02 1.30", "W -3.20 1.35 1.29", "W 3.21 1.33 1.29", "S 0.00 1.33 -3.33"], "next_state_found": {"method": "HSE06", "higher_by_eV": {"HSE06": 0.04}, "net_spin_μB": 1, "structure": "One H lies between the sites, with 1 S at 1.36 Å. A 6-fold site of W is empty, 1.46 Å from the H. Its largest moments, in μB, are 0.29 on S, 0.28 on W and 0.21 on W."}}, {"method": "HSE06", "charge": -3, "stable_for_fermi_levels_eV": null, "net_spin_μB": 0, "structure": "One H lies between the sites, with 1 S at 1.35 Å. A 6-fold site of W is empty, 3.67 Å from the H.", "energy_eV": {"HSE06": 10379.512}, "of_which_Kumagai_Oba_correction_eV": 1.852}, {"method": "HSE06", "charge": -4, "stable_for_fermi_levels_eV": null, "net_spin_μB": 1, "structure": "One H lies between the sites, with 1 S at 1.35 Å. A 6-fold site of W is empty, 3.59 Å from the H. Its largest moments, in μB, are 0.24 on W, 0.23 on W, 0.13 on W and 0.11 on W.", "energy_eV": {"HSE06": 10381.612}, "of_which_Kumagai_Oba_correction_eV": 2.982}, {"method": "HSE06", "charge": -5, "stable_for_fermi_levels_eV": null, "net_spin_μB": 0, "structure": "One H lies between the sites, with 1 S at 1.40 Å. A 6-fold site of W is empty, 1.36 Å from the H.", "energy_eV": {"HSE06": 10384.209}, "of_which_Kumagai_Oba_correction_eV": 4.654}], "search": {"charges_tried": [-5, -4, -3, -2, -1, 0, 1, 2, 3], "r2SCAN_relaxations_in_the_small_cell": 475, "r2SCAN_relaxations_in_the_main_cell": 44, "HSE06_relaxations": 26}, "host_crystal": {"lattice": "measured (Schutte et al., Journal of Solid State Chemistry, 1987, doi:10.1016/0022-4596(87)90057-0), with the atoms relaxed in r²SCAN", "primitive_cell_Å": ["3.1530 0.0000 0.0000", "-1.5765 2.7306 0.0000", "0.0000 0.0000 12.3230"], "atoms_Å": ["W 0.0000 1.8204 3.0808", "W 1.5765 0.9102 9.2423", "S 0.0000 1.8204 7.6779", "S 1.5765 0.9102 4.6451", "S 1.5765 0.9102 1.5164", "S 0.0000 1.8204 10.8066"], "static_permittivity_in_r2SCAN_xx_yy_zz": [13.4, 13.4, 5.8], "supercells": {"small": {"atoms": 72, "nearest_image_Å": 10.9}, "main": {"atoms": 120, "nearest_image_Å": 12.6, "matrix": [[0, -4, 0], [1, 0, 1], [-5, -3, 0]], "k_point": [0.23, 0.27, 0.25]}, "large": {"atoms": 240, "nearest_image_Å": 17.6}}}, "notes_on_the_results": {"notes_with_values_in_HSE06_unless_they_name_another_method": ["v_W–H_i(-1) has another spin within 0.1 eV, so its spin is undecided.", "v_W–H_i(-3) fits a point charge poorly, so its correction may be off by 0.3 eV, by a rough estimate.", "v_W(-2) has another spin within 0.1 eV, so its spin is undecided.", "v_W(-3) fits a point charge poorly, so its correction may be off by 0.2 eV, by a rough estimate."]}, "run_times": ["search of many r²SCAN relaxations, four at a time, in the small cell, 14 runs (71 to 73 atoms): 488 to 2,296 s each on 16 vCPUs (AMD EPYC).", "r²SCAN relaxation, in the main cell, 45 runs: 48 to 350 s each on 8 vCPUs (AMD EPYC, Intel Xeon).", "HSE06 band edges, in the primitive cell (6 atoms): 13 s on 32 vCPUs (AMD EPYC).", "r²SCAN band edges, in the primitive cell, 2 runs (6 atoms): 6 to 11 s each on 32 vCPUs (AMD EPYC).", "HSE06 relaxation, in the main cell, 27 runs: 6 to 22 s each on one H100.", "r²SCAN relaxation, in the large cell, 6 runs: 4 to 9 s each on one H100."]}